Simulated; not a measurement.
{"formula": "YFeO3", "space_group": "Pnma", "property": "the gap and the moments in a hybrid functional", "method": {"name": "a hybrid functional, starting from the crystal as relaxed in r²SCAN+U (U = 2.5 eV on Fe)", "program": "dft", "settings": {"hybrid": "PBE0"}, "run_in": "PBE0", "as_run": ["The DFT code calculated the crystal as relaxed in r²SCAN+U, with no atom moved and in its magnetic order, in PBE0, which has 25% exact exchange at every range, with the rest of exchange and correlation from PBE."], "in_general": "Bands and any moments are made self-consistent in the hybrid from the ground state's magnetic order, with atoms held and without spin–orbit coupling. The less a crystal screens, the more exact exchange it needs. In our tests against 125 nonmagnetic solids' measured gaps, HSE06 was mostly nearer where PBE0 gave under 5 eV, which averaged 0.5 too wide. PBE0 was nearer above. Beyond 6.5 eV both fell short. The DFT code gives the levels and the moments, and our own scripts find the band edges among them."}, "notes": ["The DFT code calculated the crystal as relaxed in r²SCAN+U, with no atom moved and in its magnetic order, in PBE0, which has 25% exact exchange at every range, with the rest of exchange and correlation from PBE."], "values": {"band_gap_by_PBE0_in_eV": 4.42}, "structure": {"cell": {"a": 5.601, "b": 7.629, "c": 5.285}, "sites": [["Y", "4c", 0.0687, 0.25, 0.4811], ["Fe", "4a", 0, 0, 0], ["O", "4c", 0.459, 0.25, 0.6127], ["O", "8d", 0.1958, 0.558, 0.6929]], "relaxed_in": "r²SCAN+U (U = 2.5 eV on Fe)", "starting_structure": "a measured one from the Crystallography Open Database"}, "notes_on_the_results": {"notes": ["Band gap (PBE0): 4.42 eV, direct, at the zone-boundary point k = (0, 0.5, 0.5). r²SCAN+U's own gap is 2.69 eV, and direct. Here k is in the reciprocal axes of the conventional cell.", "Moments in PBE0: Fe 3.99 (3.94 before) μB, with a net moment of 0.00 μB per formula unit."]}, "run_times": {"this_calculation": ["PBE0 single point with band energies (20 atoms, 32 k-points, bands at 1 k-point, spin-polarised): 3.5 min on 16 vCPUs (Intel Xeon)."]}}